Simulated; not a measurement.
{"material": "amorphous GaNdO₃ on InGaAs₂", "family": "amorphous insulators on silicon, germanium and other cubic channels", "design": {"channel": "InGaAs2", "host": "Ga", "guest": "Nd", "share": 0.5, "nitrogen": 0}, "what": "one cell of amorphous GaNdO₃", "formula": "Ga21Nd21O63", "method": "Quenched from the melt with the learned potential PET-MAD, which also gave the vibrations, and relaxed with its cell in r²SCAN (our DFT code). The gap with vibrations is from one snapshot, so its difference from the gap at rest is noisy. A gap is at Γ. It passes over one filled level for every 20 anions, and up to as many empty ones that are spread over fewer than ten atoms. The optical permittivity is from r²SCAN in VASP.", "check_against_measurements": {"summary": "This method failed its check, against internal photoemission from one group on 12 channels and photoemission from seven groups on silicon. Between channels, a change in the insulator's conduction edge over the channel's valence edge was 0.68 eV off (root mean square), where 0.5 was allowed and predicting no change gives 0.70. A change of insulator was 0.69 eV off for electrons, against 0.64, and 0.87 for holes, against 0.92. Without silica, both were about twice as far off as predicting no change. Against internal photoemission, the conduction edges of insulators other than silica lay 0.5 eV too low on silicon, on average, and 0.5 eV too high on germanium. Barriers for holes were 0.7 eV too high on average, and Al₂O₃'s and HfO₂'s on silicon 0.9 to 2.3 eV too high. Nine of the alloy channels weren't compared, SiGe among them. The channel's gap, which the barrier for electrons subtracts, is unchecked, as are the density, the permittivity and the bonds.", "properties": {}}, "known_limit": "Where our DFT code holds a lanthanide's 4f shell in the core, it uses pslibrary's PAW files with an added f projector. That projector was set by agreement with VASP, so a repeat in VASP isn't wholly independent.", "caveats": ["The learned potential treated Nd as La. DFT has Nd with its 4f shell in the core, so the edges leave out any 4f levels.", "By our own rule, a cell is partly crystallised if its cations' strongest Bragg peak is over half a perfect crystal's. Glassy ones have 0.15 to 0.4 of it, and some lie between.", "The hybrid's gaps of these glasses can miss those of real films by about 2 eV either way. Silica's is 9.9 eV against a measured 8.9 (Afanas'ev and Stesmans, 2000)."], "quench_ps": 13.8, "partly_crystallised": false, "density_g_cm3": 6.088, "optical_permittivity_zz": 3.821, "gap_ev": {"r2scan": 3.584, "hse06": 4.612, "dielectric_dependent_pbe0": 5.456, "dielectric_dependent_pbe0_with_vibrations": 5.121}, "cations": {"Ga": {"anions_around": 4.238, "median_bond_angstrom": 1.861}, "Nd": {"anions_around": 6.857, "median_bond_angstrom": 2.453}}, "largest_force_left_ev_angstrom": 0.043, "structure_from_learned_potential": {"lattice_angstrom": [[11.614, 0.0, 0.0], [0.0, 11.614, 0.0], [0.0, 0.0, 11.614]], "sites_fractional": [["O", 0.6084, 0.2033, 0.9231], ["Ga", 0.8767, 0.1984, 0.1413], ["Ga", 0.4351, 0.8349, 0.1782], ["Nd", 0.9367, 0.9039, 0.0079], ["Ga", 0.9015, 0.8603, 0.3475], ["O", 0.8648, 0.434, 0.642], ["O", 0.777, 0.7906, 0.9737], ["Ga", 0.5054, 0.9059, 0.4938], ["O", 0.8201, 0.1526, 0.2826], ["O", 0.8869, 0.3592, 0.8871], ["Ga", 0.2335, 0.3764, 0.446], ["O", 0.7611, 0.3145, 0.1261], ["O", 0.9659, 0.9582, 0.4516], ["Ga", 0.0153, 0.6362, 0.825], ["O", 0.8391, 0.5905, 0.8075], ["O", 0.4574, 0.9131, 0.3433], ["O", 0.6228, 0.4116, 0.7742], ["O", 0.1601, 0.4958, 0.5214], ["O", 0.433, 0.7935, 0.0068], ["Ga", 0.2325, 0.0767, 0.0984], ["O", 0.0577, 0.5252, 0.2001], ["O", 0.8739, 0.3537, 0.4197], ["Ga", 0.7835, 0.3909, 0.7747], ["O", 0.5503, 0.7543, 0.5266], ["O", 0.7833, 0.2347, 0.7221], ["O", 0.2309, 0.9621, 0.4194], ["O", 0.0034, 0.6561, 0.658], ["Nd", 0.0908, 0.1195, 0.4478], ["O", 0.618, 0.3613, 0.3307], ["O", 0.9973, 0.6071, 0.9817], ["O", 0.385, 0.3045, 0.8202], ["Nd", 0.248, 0.3975, 0.9219], ["Nd", 0.2616, 0.6075, 0.662], ["Nd", 0.5077, 0.0245, 0.994], ["O", 0.7929, 0.5344, 0.234], ["O", 0.6405, 0.9831, 0.503], ["O", 0.9995, 0.2973, 0.1183], ["O", 0.8735, 0.0987, 0.0236], ["Nd", 0.8758, 0.4701, 0.0515], ["O", 0.5209, 0.1807, 0.6769], ["Ga", 0.2632, 0.884, 0.5769], ["Nd", 0.5042, 0.2874, 0.5062], ["O", 0.7768, 0.6083, 0.5054], ["O", 0.1157, 0.326, 0.3524], ["O", 0.3561, 0.7081, 0.2364], ["O", 0.574, 0.1456, 0.1579], ["Nd", 0.9574, 0.1699, 0.8547], ["Ga", 0.5234, 0.5354, 0.7411], ["O", 0.8919, 0.0016, 0.7806], ["Nd", 0.6616, 0.0158, 0.3], ["Nd", 0.4441, 0.5968, 0.045], ["Ga", 0.5373, 0.2757, 0.8035], ["O", 0.3978, 0.5576, 0.8366], ["O", 0.2254, 0.1313, 0.251], ["Nd", 0.4769, 0.8249, 0.7705], ["Nd", 0.0716, 0.3735, 0.6608], ["O", 0.6829, 0.5797, 0.0179], ["Ga", 0.644, 0.4703, 0.2158], ["O", 0.9948, 0.7315, 0.3547], ["O", 0.1446, 0.2548, 0.809], ["Nd", 0.3011, 0.1296, 0.732], ["Nd", 0.9867, 0.8764, 0.6615], ["O", 0.1111, 0.7843, 0.1165], ["O", 0.7451, 0.8158, 0.3686], ["O", 0.3198, 0.9479, 0.1693], ["Nd", 0.1815, 0.7961, 0.3087], ["Ga", 0.753, 0.2801, 0.3527], ["O", 0.1308, 0.519, 0.7963], ["O", 0.2485, 0.3769, 0.1239], ["Ga", 0.8464, 0.623, 0.6477], ["O", 0.3728, 0.4124, 0.3812], ["O", 0.6086, 0.6656, 0.7815], ["Ga", 0.7102, 0.7563, 0.5106], ["Ga", 0.8377, 0.2828, 0.5684], ["Nd", 0.7226, 0.7337, 0.1664], ["Ga", 0.7241, 0.6683, 0.8909], ["Ga", 0.3402, 0.0311, 0.3247], ["Ga", 0.6257, 0.2653, 0.0658], ["O", 0.3554, 0.9809, 0.8616], ["O", 0.1592, 0.9965, 0.6331], ["O", 0.3521, 0.1618, 0.0409], ["Nd", 0.7012, 0.0526, 0.6844], ["Ga", 0.1132, 0.3702, 0.202], ["O", 0.2409, 0.2582, 0.5561], ["O", 0.1259, 0.0145, 0.0024], ["Nd", 0.4434, 0.6153, 0.4058], ["O", 0.5398, 0.3977, 0.1044], ["O", 0.7967, 0.7915, 0.6384], ["O", 0.2815, 0.74, 0.4929], ["O", 0.8593, 0.8966, 0.1978], ["Ga", 0.1134, 0.6281, 0.0879], ["O", 0.0447, 0.7958, 0.8496], ["O", 0.2712, 0.7913, 0.7259], ["O", 0.978, 0.2076, 0.5929], ["O", 0.5987, 0.9597, 0.8226], ["Nd", 0.9381, 0.5395, 0.3846], ["O", 0.4068, 0.95, 0.6076], ["O", 0.4381, 0.1494, 0.3766], ["Nd", 0.2278, 0.8395, 0.938], ["Nd", 0.3995, 0.2725, 0.2104], ["O", 0.2485, 0.6038, 0.0129], ["O", 0.4583, 0.5157, 0.5967], ["O", 0.5853, 0.8866, 0.1567], ["O", 0.5609, 0.6051, 0.2381], ["O", 0.7045, 0.2205, 0.498]]}, "structure_after_r2scan": {"lattice_angstrom": [[11.619, 0.199, -0.413], [0.199, 11.331, 0.119], [-0.413, 0.119, 11.417]], "sites_fractional": [["O", 0.6022, 0.2015, 0.9337], ["Ga", 0.8723, 0.1954, 0.1386], ["Ga", 0.4349, 0.8504, 0.1964], ["Nd", 0.9427, 0.8965, 0.0046], ["Ga", 0.9053, 0.8576, 0.3514], ["O", 0.87, 0.4223, 0.6486], ["O", 0.7891, 0.7741, 0.9742], ["Ga", 0.4973, 0.8995, 0.4971], ["O", 0.8235, 0.1455, 0.2826], ["O", 0.8733, 0.34, 0.9079], ["Ga", 0.2286, 0.3701, 0.4458], ["O", 0.7537, 0.3247, 0.1407], ["O", 0.9468, 0.9607, 0.4652], ["Ga", 0.0579, 0.6322, 0.8271], ["O", 0.8078, 0.5632, 0.8065], ["O", 0.4414, 0.9349, 0.3433], ["O", 0.621, 0.4011, 0.7588], ["O", 0.1485, 0.493, 0.5147], ["O", 0.4503, 0.7931, 0.9848], ["Ga", 0.2397, 0.0909, 0.0749], ["O", 0.0558, 0.5302, 0.2031], ["O", 0.886, 0.3426, 0.4296], ["Ga", 0.7839, 0.3882, 0.7792], ["O", 0.5532, 0.7445, 0.5016], ["O", 0.7776, 0.2252, 0.7226], ["O", 0.2121, 0.9767, 0.4099], ["O", 0.9987, 0.6513, 0.6709], ["Nd", 0.0631, 0.1225, 0.4592], ["O", 0.6237, 0.3809, 0.3353], ["O", 0.0151, 0.5751, 0.9667], ["O", 0.3864, 0.3036, 0.7901], ["Nd", 0.2691, 0.3834, 0.9196], ["Nd", 0.2729, 0.596, 0.6504], ["Nd", 0.5011, 0.0282, 0.0002], ["O", 0.7997, 0.5479, 0.2335], ["O", 0.6368, 0.9658, 0.5191], ["O", 0.9886, 0.3001, 0.1212], ["O", 0.8756, 0.0922, 0.0238], ["Nd", 0.8746, 0.4762, 0.0499], ["O", 0.5279, 0.1693, 0.6692], ["Ga", 0.2541, 0.8777, 0.578], ["Nd", 0.5246, 0.3023, 0.5134], ["O", 0.7901, 0.6144, 0.5003], ["O", 0.1147, 0.3119, 0.347], ["O", 0.3514, 0.7219, 0.2363], ["O", 0.5663, 0.156, 0.1724], ["Nd", 0.9697, 0.1648, 0.8617], ["Ga", 0.524, 0.533, 0.7415], ["O", 0.8967, 0.9899, 0.7938], ["Nd", 0.6585, 0.0302, 0.3246], ["Nd", 0.4466, 0.6033, 0.039], ["Ga", 0.5395, 0.2659, 0.7964], ["O", 0.4044, 0.5479, 0.8375], ["O", 0.2469, 0.1428, 0.2299], ["Nd", 0.4668, 0.8318, 0.7826], ["Nd", 0.0717, 0.3717, 0.6592], ["O", 0.6732, 0.5768, 0.0203], ["Ga", 0.6501, 0.4843, 0.2096], ["O", 0.0117, 0.7329, 0.3777], ["O", 0.1498, 0.2529, 0.8141], ["Nd", 0.2995, 0.1312, 0.7207], ["Nd", 0.9849, 0.8731, 0.6675], ["O", 0.1076, 0.7825, 0.1118], ["O", 0.747, 0.8289, 0.3624], ["O", 0.3262, 0.9482, 0.1147], ["Nd", 0.1771, 0.8029, 0.3063], ["Ga", 0.7608, 0.286, 0.3441], ["O", 0.158, 0.5092, 0.7847], ["O", 0.2416, 0.3898, 0.1228], ["Ga", 0.8437, 0.6168, 0.6568], ["O", 0.3651, 0.4122, 0.3856], ["O", 0.5961, 0.6725, 0.7733], ["Ga", 0.7129, 0.7656, 0.506], ["Ga", 0.8366, 0.2687, 0.5762], ["Nd", 0.7199, 0.7466, 0.1611], ["Ga", 0.7144, 0.6637, 0.8885], ["Ga", 0.3294, 0.0592, 0.3497], ["Ga", 0.6162, 0.2726, 0.0735], ["O", 0.3499, 0.9873, 0.8599], ["O", 0.15, 0.9919, 0.6286], ["O", 0.3487, 0.1901, 0.0224], ["Nd", 0.7043, 0.0351, 0.7041], ["Ga", 0.1116, 0.3685, 0.1977], ["O", 0.2174, 0.2502, 0.5585], ["O", 0.1194, 0.0289, 0.9864], ["Nd", 0.4449, 0.6114, 0.3944], ["O", 0.5252, 0.4061, 0.1042], ["O", 0.7935, 0.7924, 0.6477], ["O", 0.2848, 0.7385, 0.4855], ["O", 0.8776, 0.8755, 0.1922], ["Ga", 0.121, 0.6211, 0.0855], ["O", 0.0584, 0.7928, 0.8562], ["O", 0.2678, 0.7811, 0.7227], ["O", 0.9786, 0.1918, 0.6198], ["O", 0.5972, 0.9616, 0.8391], ["Nd", 0.9454, 0.5406, 0.3874], ["O", 0.3975, 0.9471, 0.6035], ["O", 0.4381, 0.167, 0.3956], ["Nd", 0.2361, 0.8432, 0.9478], ["Nd", 0.3998, 0.2837, 0.2153], ["O", 0.2504, 0.6207, 0.003], ["O", 0.455, 0.5141, 0.5912], ["O", 0.5803, 0.9, 0.1684], ["O", 0.5616, 0.6204, 0.2323], ["O", 0.7086, 0.2074, 0.482]]}, "run_times": ["r²SCAN and HSE06 on the channel's crystal in our DFT code (8 atoms): 279 s on 16 vCPUs (AMD EPYC).", "melt, quench and vibrations of the glass with PET-MAD, 6 runs (105 atoms): 993 to 2,172 s each on 4 vCPUs (AMD EPYC, Intel Xeon).", "r²SCAN relaxation of the glass in our DFT code, 6 runs (105 atoms): 308 to 794 s each on 16 vCPUs (AMD EPYC, Intel Xeon).", "levels of the glass in our DFT code, once with HSE06 and twice with dielectric-dependent PBE0, 6 runs (105 atoms): 303 to 572 s each on 16 vCPUs (AMD EPYC, Intel Xeon).", "melt and quench of the insulator on the channel with PET-MAD, 10 runs (245 atoms): 1,145 to 1,378 s each on 16 vCPUs (AMD EPYC).", "r²SCAN relaxation of the stack in our DFT code, 10 runs (245 atoms): 418 to 848 s each on 16 vCPUs (AMD EPYC, Intel Xeon)."]}